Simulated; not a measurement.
{"formula": "C8H7BrN2", "space_group": "P2_1/c", "property": "Bader charges", "method": {"name": "r²SCAN+rVV10, with Bader's analysis of the density", "program": "our DFT code", "known_error": "In our tests on over 100 crystals, our DFT code's and VASP's mean charges of an element differed by 0.01 e in the median, and by about 0.3 e at most, in perchlorates, where our DFT code's match a calculation with all the electrons."}, "notes": ["Sites are numbered by element in the order of the structure's list, and are given only where an element's atoms differ by 0.05 e or more.", "A Bader charge is not an oxidation state: in a salt it's usually smaller, and in an alloy it also counts how the atoms share the space.", "Our own script averages the atoms' charges, and gives any maximum of the density on a bond between two like atoms of a non-metal or metalloid to those atoms.", "The remaining notes are on the crystal's structure and ground state.", "In a crystal of molecules, the gap in r²SCAN+rVV10 was typically 35 to 45% narrower than by G₀W₀ in our tests."], "structure": {"cell": {"a": 3.863, "b": 17.733, "c": 11.13, "beta": 90.51}, "sites": [["C", "4e", 0.0602, 0.1524, 0.048], ["C", "4e", 0.0782, 0.6492, 0.6998], ["C", "4e", 0.0922, 0.0914, 0.8559], ["C", "4e", 0.1147, 0.7126, 0.5069], ["C", "4e", 0.1633, 0.0918, 0.9804], ["C", "4e", 0.3537, 0.7266, 0.1619], ["C", "4e", 0.3879, 0.6863, 0.0567], ["C", "4e", 0.4457, 0.1116, 0.4603], ["H", "4e", 0.1084, 0.1544, 0.1439], ["H", "4e", 0.1363, 0.6535, 0.795], ["H", "4e", 0.2573, 0.1146, 0.5326], ["H", "4e", 0.2975, 0.045, 0.0223], ["H", "4e", 0.3123, 0.0929, 0.3788], ["H", "4e", 0.3624, 0.569, 0.0141], ["H", "4e", 0.4355, 0.7169, 0.2534], ["N", "4e", 0.1802, 0.7085, 0.6307], ["N", "4e", 0.2413, 0.7237, 0.9619], ["Br", "4e", 0.2401, 0.0092, 0.7607]], "relaxed_in": "r²SCAN+rVV10", "starting_structure": "a measured one from the Crystallography Open Database"}, "values": {"mean_charges_e": {"C": 0.27, "H": 0.08, "N": -1.31, "Br": -0.08}, "charges_of_unlike_sites_e": {"C1": 0.01, "C2": 0.46, "C3": -0.08, "C4": 0.94, "C5": 0.01, "C6": 0.32, "C7": 0.51, "C8": -0.01, "H1": 0.08, "H2": 0.18, "H3": 0.05, "H4": 0.08, "H5": 0.02, "H6": 0.03, "H7": 0.12, "N1": -1.36, "N2": -1.26}, "mean_basin_volumes_Å3": {"C": 9.9, "H": 6.7, "N": 13.5, "Br": 35.7}}, "ground_state": {"method": "r²SCAN+rVV10", "program": "our DFT code", "energy_above_hull_meV_per_atom": 285, "magnetic_order": "none"}, "run_times": {"this_property": ["Our DFT code, r²SCAN+rVV10 single point with Bader charges (72 atoms, 60 k-points): 33 s on 16 vCPUs (AMD EPYC)."]}}